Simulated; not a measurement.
{"formula": "FeC6O4Cl2·3H2O", "space_group": "C2/c", "property": "magnetocrystalline anisotropy and orbital moments", "method": {"name": "r²SCAN with spin–orbit coupling, by second variation with a local stand-in for r²SCAN's exchange–correlation kernel in the spins' response", "program": "dft", "known_error": "On insulators with first-row d³ or high-spin d⁵ ions in our tests, it missed the measured anisotropy by up to 0.35 meV per magnetic atom."}, "notes": ["These values belong to the calculated collinear order, which may well not be the real one, and another order would have others.", "Orbital moments are means over a site's atoms, within atomic spheres, in second variation, and positive where parallel to the atom's spin.", "The anisotropy field is 2K/M, the magnetic hardness is √(K/μ₀M²), and the bound on the energy product is for a coercivity as large as that field.", "None of the insulators with first-row d³ or high-spin d⁵ ions that we set against measurement had a measured anisotropy over 0.3 meV per magnetic atom. Where the calculated one was larger, PBE and r²SCAN have differed by as much as a factor of two or three.", "The finest k-mesh has 360 points, with 247 empty bands and a smearing of 0.05 eV.", "The anisotropy is for 0 K, and includes the dipolar energy. We haven't tested the orbital moments against measurements.", "An element's sites are numbered as they come in the structure.", "The remaining notes are on the crystal's structure and ground state.", "In our tests on oxides, the gap in r²SCAN with a U missed measured ones by 0.5 eV on average, and was about as often too wide as too narrow.", "r²SCAN+U+rVV10 can choose the wrong magnetic order, or give one to a crystal that really has none."], "caution": "The crystal's structure or ground state is in some doubt; see the notes after the results.", "values": {"anisotropy_constant_MJ_per_m3": 0.35, "anisotropy_energy_meV_per_magnetic_atom": 0.51, "easy_axis": "[1 0 0.22]", "hard_axis": "[1 0 −0.59]", "direction_is_clear_of_the_known_error": true, "anisotropy_field_T": 4.4, "magnetic_hardness_parameter": 3.3, "bound_on_the_energy_product_kJ_per_m3": 8, "spin_magnetisation_T": 0.2, "orbital_moments_μB": {"spins along [1 0 0.22]": {"Fe": 0.044}, "spins along b": {"Fe": 0.038}}}, "structure": {"cell": {"a": 4.81, "b": 14.031, "c": 13.687, "beta": 93.44}, "sites": [["Fe", "4e", 0, 0.1142, 0.25], ["H", "8f", 0.1235, 0.1972, 0.7911], ["H", "8f", 0.1082, 0.4823, 0.8459], ["H", "8f", 0.183, 0.0608, 0.6974], ["C", "8f", 0.0337, 0.3212, 0.4826], ["C", "8f", 0.0581, 0.2459, 0.4167], ["C", "8f", 0.2046, 0.3251, 0.5683], ["O", "4e", 0, 0.8436, 0.25], ["O", "8f", 0.1064, 0.2298, 0.1565], ["O", "8f", 0.1797, 0.3831, 0.6378], ["O", "8f", 0.2138, 0.0064, 0.1818], ["Cl", "8f", 0.2271, 0.4042, 0.0395]], "relaxed_in": "r²SCAN+U+rVV10 (U = 2.5 eV on Fe)", "starting_structure": "a measured one from the Crystallography Open Database"}, "ground_state": {"method": "r²SCAN+U+rVV10", "program": "dft", "energy_above_hull_meV_per_atom": 200, "magnetic_order": "ferromagnetic", "kind_of_order_is_decided_in_this_method": false}, "notes_on_the_results": {"notes": ["Spin–orbit coupling is added to the collinear state by second variation. In r²SCAN the spin moments within atomic spheres are Fe 3.66, O2 0.04 μB. This calculation leaves out the U, so its moments and gap differ from the ground state's. Without spin–orbit coupling, and on a rough k-mesh, the gap is about 0.1 eV.", "The easiest direction is [1 0 0.22]. Spins along b cost 0.51 meV per magnetic atom more, and along [1 0 −0.59], the hardest, 0.70. The barrier between the first two is K = 0.354 MJ/m³, to within about 0.001 from the k-points and their smearing.", "In meV per magnetic atom, the energy along b less that along [1 0 0.22] is made of +0.50 from spin–orbit coupling in second variation and +0.01 from the dipolar fields of every atom's moment, an anion's too (without a sample's shape). Half the change in each element's spin–orbit energy is Fe +0.50, H +0.00, C +0.00, O −0.01, Cl +0.00. That splits what two elements cause together equally between them, and would add up to the first part if second order were exact.", "The remaining notes are on the crystal's structure and ground state.", "Its volume ends 6% smaller than in the measured structure from which it began. The calculation leaves out thermal and zero-point expansion.", "The magnetic order is undecided, since the lowest states are too close to rank with confidence."]}, "run_times": {"this_property": ["r²SCAN single point with force-theorem magnetic anisotropy, 2 runs (44 atoms, 45 k-points, spin-polarised): 1.7 min and 6.0 min (360-point k-mesh for the non-self-consistent bands) on 16 vCPUs (AMD EPYC).", "pymatgen, Ewald sums of magnetic dipoles: 1 s on 4 vCPUs (AMD EPYC).", "Together these used 2.0 vCPU-hours."]}}